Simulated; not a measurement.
{"material": "amorphous La₄₃Al₂₂Hf₁₈Zr₁₇ oxynitride with 46% N", "nominal_atomic_percent": {"Al": 9.31, "Hf": 7.62, "La": 18.21, "N": 26.52, "O": 31.14, "Zr": 7.2}, "how_its_cells_were_made": "The learned potential PET-MAD-S 1.6 cooled 6 melts of about 99 atoms (starting temperature 3800 to 4400 K) at 83 to 98 K/ps, with its pressure corrected to DFT's, to 45% of their starting temperature, and then to 300 K in a few ps. VASP, in r²SCAN+rVV10 without spin, then relaxed each glass's atoms and volume at 0 K. Springs kept the hot anions from pairing. So fast a quench leaves more disorder than a real glass has, and the composition may really crystallise or unmix.", "cells": 6, "density": {"method": "The volume that VASP's r²SCAN+rVV10 gave after the learned potential's quench.", "known_error": "It was 4% from the measured density (root mean square) in 45 oxide glasses and dense films.", "g_per_cm3": 6.19}, "thermal_conductivity": {"method": "Calculated by the harmonic theory of Allen and Feldman, in r²SCAN+rVV10 without spin, by our plane-wave PAW DFT code. That relaxed each cell's atoms again at its volume, to 0.003 eV/Å, and found its force constants by perturbation theory, at 500 eV and Γ. They were interpolated to 4×4×4 wavevectors, with the long-ranged forces of the Born charges. A mode's diffusivity sums its couplings to the others by the heat flux, and we gave that sum's delta function a Gaussian's standard deviation of 1 to 1.1 meV, which is four spacings of the lower half of the modes. The modes have Bose–Einstein statistics, and the structure is frozen at every temperature. Anharmonicity, the long free paths of sound waves, any electrons' heat and a film's interfaces are left out.", "known_error": "It usually reads low, and it failed its check on films. For about 55 bulk oxide glasses at room temperature, it gave a median 0.8 of the measured value, and 0.65 to 1.1 for eight in ten. About a quarter of those were measured as diffusivities, which we multiplied by our own heat capacities. For 19 oxide and nitride films the median was 0.8 too, but that range was 0.5 to 1.6, and it predicted the changes between one laboratory's films no better than assuming none. In–Zn and In–Ga–Zn oxides read 0.45 to 0.75, and no oxide of Hf or Zr could be checked. Other temperatures are nearly unchecked, and the cold values can be much lower still, as Si₃N₄'s was at 100 K.", "numerical_tests": "In tests on three to fourteen oxide cells each, other k-points, a higher cutoff or HSE06 moved the value at 300 K by under 2%. Twice the atoms moved Al₂O₃'s by 2%, and SiO₂'s by −1 ± 8%. VASP's force constants, with our own sum, agreed within 3% in two cells.", "at_300_k_w_per_m_k": 0.71, "its_standard_error_over_the_cells": 0.01, "by_cell_at_300_k_w_per_m_k": {"1": 0.766, "2": 0.727, "3": 0.687, "4": 0.712, "5": 0.663, "6": 0.708}, "thermal_diffusivity_at_300_k_mm2_per_s": 0.336, "by_temperature_w_per_m_k": {"100 K": 0.372, "150 K": 0.502, "200 K": 0.597, "250 K": 0.663, "300 K": 0.71, "400 K": 0.769, "500 K": 0.801, "600 K": 0.82}}, "minimum_thermal_conductivity": {"method": "Cahill and Pohl's formula, for comparison, with the speeds of sound from Voigt's averages of VASP's r²SCAN+rVV10 elastic constants. For those a learned potential proposed how the ions follow a strain.", "known_error": "For about 75 oxides and nitrides, the value at 300 K was a median 1.0 times the measured one, and 0.7 to 1.6 for eight in ten. Such cells' Young's moduli average about a fifth under the measured ones, so the speeds are probably a tenth low.", "longitudinal_and_transverse_speeds_km_per_s": [4.95, 2.54], "at_300_k_w_per_m_k": 0.83, "at_high_temperature_w_per_m_k": 0.91}, "thermodynamics": {"method": "Our harmonic sums over the same r²SCAN+rVV10 modes of our DFT code, at constant volume.", "known_error": "They weren't checked against measurements. They leave out anharmonicity, expansion, the glass transition and the configurational entropy.", "heat_capacity_j_per_g_k": {"100 K": 0.155, "150 K": 0.223, "200 K": 0.275, "250 K": 0.313, "300 K": 0.341, "400 K": 0.377, "500 K": 0.397, "600 K": 0.409}, "vibrational_entropy_at_300_k_j_per_k_and_mole_of_atoms": 21.8, "zero_point_energy_mev_per_atom": 64.3}, "vibrations": {"method": "Our sums over the same harmonic r²SCAN+rVV10 modes and Allen–Feldman diffusivities of our DFT code, with the cells pooled. A participation ratio is 1 where all atoms share a mode's energy equally.", "known_error": "They weren't checked against measurements. In four cells of various glasses, VASP's wavenumbers agreed within about 5 cm⁻¹ (root mean square). So small a cell describes the lowest band poorly, and overstates a localised mode's participation ratio.", "columns": ["per cent of the modes", "their mean diffusivity in mm²/s", "per cent of the conductivity at 300 K", "their mean participation ratio at Γ", "per cent of the infrared intensity at Γ, by the Born charges of every cell"], "by_wavenumber_per_cm": {"0 to 50": [2.4, 0.735, 6.8, 0.16, 0.2], "50 to 100": [9.7, 0.478, 17.6, 0.23, 1.3], "100 to 150": [11.2, 0.38, 15.9, 0.26, 2.7], "150 to 200": [9.3, 0.298, 10.1, 0.33, 5.1], "200 to 250": [7.8, 0.254, 6.9, 0.36, 6.9], "250 to 300": [7.9, 0.286, 7.5, 0.35, 8.7], "300 to 350": [7.5, 0.301, 7.2, 0.34, 10.3], "350 to 400": [7.0, 0.322, 6.7, 0.32, 10.2], "400 to 450": [6.4, 0.319, 5.6, 0.32, 10.6], "450 to 500": [5.8, 0.318, 4.7, 0.29, 9.7], "500 to 550": [4.9, 0.299, 3.4, 0.28, 7.8], "550 to 600": [4.4, 0.285, 2.7, 0.25, 7.2], "600 to 650": [3.5, 0.274, 1.8, 0.21, 5.1], "650 to 700": [3.4, 0.21, 1.2, 0.19, 3.7], "700 to 750": [3.4, 0.182, 1.0, 0.15, 4.5], "750 to 800": [3.0, 0.173, 0.7, 0.11, 3.1], "800 to 850": [1.4, 0.087, 0.1, 0.05, 1.8], "850 to 900": [0.7, 0.055, 0.0, 0.03, 0.5], "900 to 950": [0.2, 0.023, 0.0, 0.02, 0.4]}}, "dielectric_response": {"method": "Perturbation theory in r²SCAN+rVV10 by our DFT code, on a shifted 2×2×2 mesh, with the ions' part from the harmonic modes at Γ. One soft mode can dominate that part in a cell, so these are medians over every cell.", "known_error": "These weren't themselves checked against measurements. In 356 oxide cells both constants were a median 2% above those of a method in VASP, whose static constant erred by about 25% against measured oxides. That one was 1.6 to 1.8 times too high for five of nine films with much La or Zr, and only 0.4 to 0.6 of the four highest measured constants, those of Nb₂O₅, SrTa₂O₆, LaLuO₃ and a bismuth borate.", "electronic_dielectric_constant": 5.22, "static_dielectric_constant": 22.5, "mean_born_charges_e": {"Al": 2.62, "Hf": 4.26, "La": 4.12, "N": -3.08, "O": -2.61, "Zr": 4.49}}, "run_times": ["r²SCAN+rVV10 relaxation, perturbation theory with a field and Allen–Feldman sums in our DFT code, 6 runs (97 to 102 atoms): 631 to 755 s each on 16 vCPUs (AMD EPYC)."]}